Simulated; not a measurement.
{"formula": "SrCu4Sn", "space_group": "F-43m", "property": "refractive index and optical absorption", "method": {"name": "r²SCAN by independent particles, moved to HSE06's gap, without excitons, local fields, phonons or spin–orbit coupling", "program": "dft", "known_error": "In our tests on 54 crystals with direct gaps over 1.2 eV, it missed the refractive index measured below the gap by 3% on average, while Abbe numbers were about a quarter too high, and absorption near the edge was often only half the measured."}, "notes": ["The onsets share the error of HSE06's gap. In our tests on 80 compounds of Cu or Ag, HSE06 missed the measured gap by 0.35 eV on average, and was usually too narrow.", "Coordinates of k are in the reciprocal axes of the conventional cell.", "The remaining notes are on the crystal's structure and ground state.", "In an intermetallic compound, boride, carbide or silicide of a transition metal, the gap in r²SCAN can be too wide as well as too narrow."], "caution": "Some of these results are doubtful; see the notes after them.", "structure": {"cell": {"a": 7.355}, "sites": [["Sr", "4a", 0, 0, 0], ["Cu", "16e", 0.6244, 0.6244, 0.6244], ["Sn", "4c", 0.25, 0.25, 0.25]], "relaxed_in": "r²SCAN", "starting_structure": "a calculated one from the Alexandria database"}, "values": {"refractive_index_at_long_wavelengths": 5.59, "electronic_permittivity": 31.3, "refractive_index_at_589_nm": 4.61, "abbe_number": null, "onset_of_direct_absorption_at_1_per_μm_eV": 1.09, "onset_above_band_gap_eV": 0.71, "onset_of_direct_absorption_at_10_per_μm_eV": 1.17, "direct_absorption_at_589_nm_per_μm": 120, "efficiency_of_an_ideal_solar_cell_0.5_μm_thick_by_direct_absorption_percent": 5.3}, "ground_state": {"method": "r²SCAN", "program": "dft", "energy_above_hull_meV_per_atom": 172, "magnetic_order": "none"}, "notes_on_the_results": {"notes": ["Every transition is moved up by 0.18 eV, which makes the least direct gap 1.09 eV, as in HSE06. The band gap in HSE06 is 0.38 eV, and without phonons nothing is absorbed between the two.", "The transition across r²SCAN's least direct gap, at a point near k = (0.18, 0.18, 0), is allowed: its Kane energy 2|p|²/m is 2.51 eV, as a mean over polarisations.", "Up to 8 eV, the mean ε₂, smoothed by 0.1 eV, has a peak of 80 at 1.7 eV.", "Light of 589 nm lies above the direct gap, so the index there is the real part of a complex one, which we haven't tested and which can change fast with the wavelength. The index doesn't rise from 656 nm to 486, where it is 5.06 and 2.37, so it has no Abbe number.", "Sunlight (AM1.5G) offers 67.2 mA/cm² above the band gap of 0.38 eV, of which a film 500 nm thick on a mirror, with no reflection at its front, absorbs 44.3 by direct transitions. With only the radiative loss of a perfect absorber with that gap, a film's efficiency would be 5.3%. With so indirect a gap a real film also absorbs with a phonon's help, as silicon does, and could be far more efficient."]}, "run_times": {"this_property": ["HSE06 single point with band energies (6 atoms, 5×5×5 k-mesh, bands at 8 k-points): 15 s on 16 vCPUs (AMD EPYC).", "r²SCAN single point with independent-particle optics (6 atoms, 7×7×7 k-mesh, 76 bands, k·p interpolation between the k-points): 36 s on 4 vCPUs (Intel Xeon).", "r²SCAN single point with independent-particle optics (6 atoms, 7×7×7 k-mesh, 1 k-point for the optics, 14 empty bands): 9 s on 4 vCPUs (AMD EPYC).", "Together these used 7.0 vCPU-minutes."]}}